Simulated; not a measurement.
{"formula": "Ca4HgSn2", "space_group": "R-3m", "property": "orbital make-up of the electronic states", "method": {"name": "r²SCAN, with Löwdin's projections of the states", "program": "our DFT code", "known_error": "In our tests on 61 crystals, our DFT code and VASP agreed within 0.05 eV on a centre and 1 point on a share nine times in ten, but another choice of orbitals often changes a share by 10 to 60% of itself, and typically moves a centre by 0.1 eV, or by 0.3 for an early metal's d and 0.7 for a metal's p."}, "notes": ["Our DFT code projects the states on free atoms' orbitals, made orthogonal by Löwdin's method, and our own script averages over energy, so counts and shares are approximate.", "A shell's centre is the mean energy of the middle 80% of its filled states, over all its element's atoms, and its marks are the means around their 10% and 90% points. Its count includes its share of the bonds, so a formally empty shell has one too.", "Energies are from the Fermi level, and states are counted down to −17 eV. A shell may have gaps between its marks, so its centre is a mean and needn't be a level. Weight in a distant band can pull a mark far out, and the centre too.", "Densities of states are of both spins, and are converged to about 5%, except beside narrow peaks and in dips. Those at the Fermi level are averaged over about 0.1 eV, so beside a steep edge they take in its tail.", "The rest of the states lies in shells that aren't named, such as most elements' outer s, or in no orbital, as between the atoms. Most metals' empty p shells aren't projected on, so their neighbours' counts and shares take in part of that weight.", "The empty d shell of Ca is projected on for the shares, and not for the counts.", "The d shell of Ca is wide enough to take in part of the neighbours' states, so its weight at the Fermi level can be too high.", "These states are calculated without spin–orbit coupling, which would split Hg 5d and Sn 5p."], "caution": "The crystal's structure or ground state is in some doubt; see the notes after the results.", "values": {"filled_shells": {"Hg 5d": {"electrons_per_atom": 10.0, "centre_eV": -7.95, "lower_mark_eV": -8.0, "upper_mark_eV": -7.8}, "Sn 5s": {"electrons_per_atom": 1.7, "centre_eV": -7.16, "lower_mark_eV": -8.0, "upper_mark_eV": -5.4}, "Sn 5p": {"electrons_per_atom": 4.4, "centre_eV": -1.63, "lower_mark_eV": -3.0, "upper_mark_eV": -0.9}}, "states_at_the_fermi_level_per_eV_per_atom": 0.022, "mean_states_per_eV_per_atom_in_ranges_from_the_fermi_level": {"−1.5 to 0 eV": 0.48, "−0.3 to 0 eV": 0.012, "0 to 0.3 eV": 0.23, "0 to 1.5 eV": 0.59}, "shares_at_the_fermi_level_percent": {"Ca 3d": 66, "Sn 5p": 6, "Sn 5s": 1, "the rest": 27}, "states_at_the_fermi_level_per_eV_per_atom_of_its_element": {"Ca 3d": 0.025, "Hg 5d": 0.0, "Sn 5s": 0.0, "Sn 5p": 0.004}}, "structure": {"cell": {"a": 5.375, "c": 26.299}, "sites": [["Ca", "6c", 0, 0, 0.1245], ["Ca", "6c", 0, 0, 0.3748], ["Hg", "3a", 0, 0, 0], ["Sn", "6c", 0, 0, 0.2481]], "relaxed_in": "r²SCAN", "starting_structure": "a calculated one from the Alexandria database"}, "ground_state": {"method": "r²SCAN", "program": "our DFT code", "energy_above_hull_meV_per_atom": 8, "magnetic_order": "none"}, "notes_on_the_results": {"notes": ["Within 1.5 eV of the Fermi level the density of states, per eV and atom and averaged over about 0.1 eV, is highest (1.37) at −1.05 eV. It stays above half of that from −1.28 to −0.93 eV. Within 1.5 eV of the Fermi level it is lowest (0.011) at −0.10 eV.", "The remaining notes are on the crystal's structure and ground state.", "The ground state's bands, in r²SCAN, touch or overlap only slightly, and that functional can close a real gap."]}, "run_times": {"this_property": ["Our DFT code, r²SCAN single point with density of states, 2 runs (7 atoms, 7×7×7 k-mesh, 14×14×14 k-mesh for the density of states): 21 to 36 s each on 16 vCPUs (Intel Xeon).", "Of these, the runs added for the analysis of the shells (methods run: r²SCAN) used 5.6 vCPU-minutes.", "Of these, the runs added for the analysis of the Fermi level (methods run: r²SCAN) used 9.6 vCPU-minutes.", "A calculation may also rest on runs that weren't added for it."]}}